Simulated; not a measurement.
{"formula": "RuSi", "space_group": "Pm-3m", "property": "dilute substitutional solute", "of": {"solute": "Cr"}, "method": {"name": "r²SCAN supercell, relaxed in a fixed cell and corrected for its strain", "program": "dft", "known_error": "In pure non-magnetic metals, plain r²SCAN missed 22 measured heats of solution by 0.13 eV on average and up to 0.5, 32 changes of volume by 0.6 Å³ and up to 3.8, with transition metals' the worst, and 18 bindings with a vacancy by 0.07 eV and up to 0.2, and all three heats at saturation were 0.3 to 0.7 eV too high; no compound was checked."}, "notes": ["One atom of Cr took the place of one of Si or Ru in a supercell of 64 atoms that repeats every 10.1 Å, and the atoms were relaxed in the fixed cell. Each of two unlike sites was calculated.", "The remaining notes are on the crystal's structure and ground state.", "A real form can lie above another if it is made at high pressure or temperature. DFT can also misrank two forms, as r²SCAN puts rutile above anatase, and hcp Co above bcc."], "values": {"replaces": "Si", "heat_of_solution_from_its_element_eV": -0.76, "chemical_potential_of_the_replaced_atom_for_that_heat_from_its_element_eV": -1.3, "heat_of_solution_at_saturation_eV": 0.01, "change_of_volume_Å3_per_solute_atom": 1.2, "solute_moment_μB": 2.6}, "structure": {"cell": {"a": 2.913}, "sites": [["Ru", "1a", 0, 0, 0], ["Si", "1b", 0.5, 0.5, 0.5]], "relaxed_in": "r²SCAN", "starting_structure": "a calculated one from the Materials Project"}, "ground_state": {"method": "r²SCAN", "program": "dft", "energy_above_hull_meV_per_atom": 10, "magnetic_order": "none"}, "notes_on_the_results": {"notes": ["Its heat of solution on Si is −0.76 eV, counted from antiferromagnetic bcc Cr (space group Im-3m), so dissolving it gives off heat. That is for the growth of the host that favours the solute most, with a chemical potential, counted from the element at 0 K, of −1.30 eV for Si, in equilibrium with elemental Ru. The heat would be 0.31 eV on Ru, in the growth that favours each. So those differences needn't be site preferences. The Cr prefers the site of Si to that of Ru by 1.85 eV where the host is grown poorest in Si, and the site of Si to that of Ru by 0.29 eV where it is poorest in Ru. At saturation the heat on Si is 0.01 eV, with chemical potentials, counted from the elements at 0 K, of −0.03 eV for Cr and −0.55 eV for Si, in equilibrium with solid Ru₂CrSi from the Materials Project. With little or no cost even then, it may dissolve far beyond the dilute limit, or form a compound that isn't listed. r²SCAN puts the magnetic metal Cr too low in energy beside many of its compounds, so a heat that is counted from it may be some tenths of an eV too high, above all where the solute loses its moment.", "With the Cr on Si, relaxing moves the nearest atoms: 8 Ru by 0.04 Å outwards; 6 Si by 0.04 Å inwards. The Cr stays on the site, and as nearest neighbours has 8 Ru at 2.56 Å and 6 Si at 2.87 Å. By the cell's stress and the host's bulk modulus, each atom of Cr would swell the crystal by 1.2 Å³, or 10% of a mean atom's volume. The Cr has a moment of 2.60 μB. A real solute's may fluctuate or be screened, which this calculation can't show, and its size and heat depend on it. The cell has a net moment of 2.62 μB, along the solute's.", "On Ru the Cr would change the volume by −3.0 Å³, has next to no moment, and has 8 Si at 2.45 Å and 6 Ru at 2.94 Å.", "No site between the atoms was calculated. Each cell was relaxed again after the Cr had been pushed 0.3 Å off its place, so that no symmetry could hold it. That gained no more than 0.02 eV. A lower form may still have been missed. Zero-point motion and the entropy of vibrations are left out.", "The remaining notes are on the crystal's structure and ground state.", "The crystal lies 10 meV per atom above another structure of this formula, one from the Materials Project in space group P2_13."]}, "run_times": {"this_property": ["Choice of a supercell: 3 s on 16 vCPUs (AMD EPYC).", "r²SCAN single point, 3 runs (2 atoms, 6,912 k-points): 5 to 6 s each on 4 vCPUs (AMD EPYC), summing to 16 s.", "r²SCAN single point, 4 runs (64 atoms): from 22 s (3×3×3 k-mesh, spin-polarised) to 86 s (6×6×6 k-mesh, spin-polarised) on 16 vCPUs (AMD EPYC), summing to 2.7 min.", "r²SCAN relaxation in a fixed cell, 9 runs (64 atoms, 3×3×3 k-mesh): from 14 s (3 steps) to 3.1 min (spin-polarised, 5 steps) on 16 vCPUs (AMD EPYC), summing to 8.3 min.", "Together these used 3.0 vCPU-hours.", "Its runs, timed or not, include those on the perfect crystal, but not any shared ones behind its elements' energies and its competing phases."]}}